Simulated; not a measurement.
{"material": "amorphous As₃₉Te₆₁", "nominal_atomic_percent": {"As": 39.0, "Te": 61.0}, "how_its_cells_were_made": "A learned potential (a NEP) cooled 6 melts of about 100 atoms (starting temperature 1200 K) at 0.7 K/ps, under 0.3 GPa, and another, PET-MAD, annealed them. VASP, in r²SCAN+rVV10 without spin, then relaxed each glass's atoms and volume at 0 K. The melts were cooled under a load, which was chosen to bring six trial glasses near their measured densities. So fast a quench leaves more disorder than a real glass has, and the composition may really crystallise or unmix.", "cell": "Number 3 of 6. One cell's values scatter about the glass's.", "atoms_in_the_cell": {"As": 38, "Te": 60}, "structure": {"method": "A learned potential's quench, last relaxed in r²SCAN+rVV10 by our DFT code.", "cubic_cell_side_angstrom": 14.792, "positions_angstrom": {"As": [[12.78, 6.28, 5.94], [2.72, 9.48, 11.41], [4.38, 12.19, 3.42], [1.32, 14.0, 6.55], [14.69, 8.93, 8.78], [2.04, 6.34, 13.25], [4.79, 12.07, 0.96], [10.39, 10.81, 14.01], [10.91, 5.69, 14.49], [3.7, 6.16, 6.38], [1.28, 5.8, 6.99], [11.59, 11.98, 5.78], [10.6, 4.26, 8.39], [14.62, 1.63, 3.14], [11.84, 11.45, 9.21], [8.59, 6.75, 11.2], [14.05, 2.79, 9.26], [7.2, 3.27, 4.97], [8.64, 1.66, 9.58], [6.36, 7.61, 5.02], [5.12, 0.52, 5.97], [13.85, 11.07, 7.8], [6.6, 0.23, 9.33], [3.7, 6.16, 9.98], [0.75, 4.97, 4.7], [14.52, 0.69, 12.22], [8.43, 5.47, 14.75], [8.59, 5.3, 5.43], [2.0, 12.84, 2.9], [7.17, 14.36, 6.99], [8.12, 8.8, 1.7], [3.29, 2.43, 13.35], [3.98, 7.46, 12.05], [3.97, 0.39, 14.64], [4.75, 10.86, 11.62], [8.56, 6.43, 2.26], [10.66, 12.96, 0.41], [5.58, 11.15, 9.3]], "Te": [[2.16, 9.22, 0.19], [1.6, 4.89, 10.98], [10.94, 4.06, 5.74], [0.88, 11.82, 5.09], [7.68, 9.73, 4.16], [2.29, 0.57, 3.45], [3.49, 13.08, 11.04], [1.25, 8.19, 2.64], [12.28, 6.29, 8.57], [7.86, 11.17, 13.62], [0.16, 8.11, 6.25], [13.93, 6.92, 1.32], [5.32, 3.25, 8.08], [7.37, 12.59, 1.2], [5.72, 14.51, 12.74], [5.01, 4.2, 14.27], [13.22, 13.1, 12.19], [2.5, 9.38, 8.8], [6.55, 8.81, 8.73], [9.73, 12.7, 4.12], [4.83, 9.42, 0.81], [12.37, 1.27, 7.77], [14.54, 2.69, 5.6], [8.12, 2.77, 2.55], [2.61, 2.63, 7.45], [11.97, 9.59, 11.0], [3.89, 8.53, 5.24], [12.84, 2.61, 11.54], [3.33, 4.42, 4.38], [7.68, 7.64, 13.49], [11.03, 6.0, 11.88], [5.79, 14.42, 3.52], [8.76, 1.48, 6.17], [11.09, 7.91, 4.76], [13.28, 12.8, 0.26], [7.58, 12.69, 10.21], [14.68, 7.14, 12.04], [8.2, 5.43, 8.0], [9.02, 9.21, 10.27], [3.83, 13.32, 7.01], [13.32, 14.15, 3.44], [2.08, 13.69, 13.36], [10.44, 14.31, 12.93], [10.8, 0.53, 3.27], [1.24, 3.35, 14.77], [10.61, 9.24, 1.32], [11.84, 3.39, 2.54], [12.79, 10.06, 4.35], [6.01, 6.13, 2.83], [10.62, 14.67, 9.4], [1.51, 1.37, 9.73], [8.52, 2.67, 12.02], [0.32, 13.07, 8.83], [8.05, 0.8, 14.09], [11.09, 3.05, 14.69], [14.6, 0.94, 0.07], [13.59, 8.81, 14.14], [5.41, 4.28, 10.64], [10.16, 10.47, 7.4], [5.51, 2.35, 1.65]]}}, "density": {"method": "The volume that VASP's r²SCAN+rVV10 gave after the learned potential's quench.", "known_error": "It was about 4% under the measured density in 32 chalcogenide glasses and films.", "g_per_cm3": 5.39}, "thermal_conductivity": {"method": "Calculated by the harmonic theory of Allen and Feldman, in r²SCAN+rVV10 without spin, by our plane-wave PAW DFT code. That relaxed the cell's atoms again at its volume, to 0.003 eV/Å, and found its force constants by perturbation theory, at 300 eV and Γ. They were interpolated to 4×4×4 wavevectors, with the long-ranged forces of the Born charges. A mode's diffusivity sums its couplings to the others by the heat flux, and we gave that sum's delta function a Gaussian's standard deviation of 0.3 meV, which is four spacings of the lower half of the modes. The modes have Bose–Einstein statistics, and the structure is frozen at every temperature. Anharmonicity, the long free paths of sound waves, any electrons' heat and a film's interfaces are left out.", "known_error": "It usually reads low, and it failed its check on changes. For about 35 chalcogenide glasses and films at room temperature, it gave a median of about 0.75 of the measured value, and 0.6 to 1.15 for eight in ten. Most bulk selenides read about 0.7, as did Ge₂Sb₂Te₅, the best-measured film, while one laboratory's films and two Te-rich glasses mostly read high. It followed the changes among bulk Ge–Ga–Se glasses, but among like tellurides it did worse than assuming none. Other temperatures are unchecked, and many such glasses soften or crystallise below 600 K.", "at_300_k_w_per_m_k": 0.135, "along_x_y_and_z_at_300_k_w_per_m_k": [0.156, 0.12, 0.13], "by_temperature_w_per_m_k": {"100 K": 0.128, "150 K": 0.132, "200 K": 0.134, "250 K": 0.135, "300 K": 0.135, "400 K": 0.136, "500 K": 0.136, "600 K": 0.136}}, "dielectric_response": {"method": "Perturbation theory in r²SCAN+rVV10 by our DFT code, on one shifted k-point, with the ions' part from the harmonic modes at Γ. One soft mode can dominate that part in a cell.", "known_error": "These weren't checked against measurements, and defect levels in a quenched cell's gap can inflate them. In 99 chalcogenide cells the electronic constant was a median 6% above that of a method in VASP, and the static one 9%. In this cell, the program warned that the k-points may be too few for this response.", "electronic_dielectric_constant": 17.0, "static_dielectric_constant": 27.0, "mean_born_charges_e": {"As": 0.91, "Te": -0.58}}, "run_times": ["r²SCAN+rVV10 relaxation, perturbation theory with a field and Allen–Feldman sums in our DFT code (98 atoms): 1,610 s on 16 vCPUs (AMD EPYC)."]}